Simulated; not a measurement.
{"formula": "HgNi2Br6", "space_group": "P-31m", "property": "refractive index and optical absorption", "method": {"name": "r²SCAN+U+rVV10 by independent particles, moved to HSE06's gap, without excitons, local fields, phonons or spin–orbit coupling", "program": "dft", "known_error": "We have no test on magnets, and in our tests on 54 other crystals with direct gaps over 1.2 eV, it missed the refractive index measured below the gap by 3% on average."}, "notes": ["In a magnet one shift for all transitions is crude, and those within an ion's own shell, which colour many such crystals, are missing. Local fields would lower the index and the absorption most for light polarised perpendicular to its layers. In our tests on four layered semiconductors, that index less the one within the layers was 0.2 to 0.6 too high, so a large birefringence may be half the real one, and a small one many times too small or of the wrong sign. If p, d or f levels of Hg form a band edge, spin–orbit coupling mixes them, which can brighten a weak or forbidden transition, though not one that parity forbids, and can shrink the spread between polarisations.", "Spin–orbit coupling, which is left out, narrows the band gap by an estimated 0.11 eV, and may move the onsets by as much.", "The onsets share the error of HSE06's gap. In our tests on 44 magnetic insulators of 3d metals, HSE06 missed the measured gap, mostly an edge of absorption, by 0.7 eV on average, and was usually too wide.", "The remaining notes are on the crystal's structure and ground state.", "In our tests on five chlorides and bromides, the gap in r²SCAN with a U was up to 1.5 eV too narrow.", "With spin–orbit coupling a gap in r²SCAN+U+rVV10 is usually too narrow, so it needn't be nearer the real one than the gap without.", "r²SCAN+U+rVV10 can choose the wrong magnetic order, or give one to a crystal that really has none."], "structure": {"cell": {"a": 6.569, "c": 6.219}, "sites": [["Hg", "1a", 0, 0, 0], ["Ni", "2c", "1/3", "2/3", 0], ["Br", "6k", 0.3599, 0, 0.2377]], "relaxed_in": "r²SCAN+U+rVV10 (U = 2.4 eV on Ni)", "starting_structure": "a calculated one from the Alexandria database"}, "values": {"refractive_index_at_long_wavelengths": 2.13, "electronic_permittivity": 4.53, "refractive_index_at_589_nm": 2.22, "refractive_index_at_589_nm_by_polarisation": {"across c": 2.25, "along c": 2.15}, "birefringence_at_long_wavelengths": 0.084, "birefringence_at_589_nm": 0.099, "abbe_number": 16, "onset_of_direct_absorption_at_1_per_μm_eV": 3.41, "onset_above_band_gap_eV": 0.05, "onset_of_direct_absorption_at_10_per_μm_eV": 3.95, "direct_absorption_at_589_nm_per_μm": 0, "efficiency_of_an_ideal_solar_cell_0.5_μm_thick_by_direct_absorption_percent": 1.6}, "ground_state": {"method": "r²SCAN+U+rVV10", "program": "dft", "energy_above_hull_meV_per_atom": 26, "magnetic_order": "antiferromagnetic"}, "notes_on_the_results": {"notes": ["Every transition is moved up by 0.85 eV, which makes the least direct gap 3.39 eV, as in HSE06. The band gap in HSE06 is 3.36 eV, and without phonons nothing is absorbed between the two.", "The transition across r²SCAN+U+rVV10's least direct gap is weak: its Kane energy 2|p|²/m is 0.05 eV, as a mean over polarisations (0.07 across c and 0.00 along c). The first transition at that point whose mean Kane energy is 1 eV or more lies 1.77 eV higher.", "Some polarisation reaches 1 per μm at 3.40 eV, and at 3.56 eV all of them do, a spread of 0.16 eV. By axis, it is first reached at 3.40 eV across c and 3.56 eV along c.", "Up to 10 eV, the mean ε₂, smoothed by 0.1 eV, has peaks of 4.0 at 4.2 eV, 4.5 at 5.4 eV and 6.5 at 8.0 eV."]}, "run_times": {"this_property": ["HSE06 single point with band energies (18 atoms, 32 k-points, bands at 4 k-points, spin-polarised): 1.9 min on 16 vCPUs (Intel Xeon).", "r²SCAN+U+rVV10 single point with independent-particle optics (18 atoms, 96 k-points, 202 bands, k·p interpolation between the k-points, spin-polarised): 3.0 min on 16 vCPUs (Intel Xeon).", "r²SCAN+U+rVV10 single point with independent-particle optics (18 atoms, 96 k-points, 1 k-point for the optics, 57 empty bands, spin-polarised): 55 s on 16 vCPUs (Intel Xeon).", "Together these used 94 vCPU-minutes."]}}